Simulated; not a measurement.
{"formula": "PbTiO4", "space_group": "I4_1md", "property": "band gap", "method": {"name": "HSE06, without phonons or spin–orbit coupling, but for the values that name the coupling", "program": "dft", "known_error": "In our tests on 25 oxides of early transition metals to which it gave 2 to 4 eV, HSE06 missed the measured gap, mostly an edge of absorption, by 0.4 eV on average, and was usually too wide."}, "notes": ["The change that spin–orbit coupling makes to the gap is from HSE06 made self-consistent with it."], "structure": {"cell": {"a": 6.745, "c": 6.41}, "sites": [["Pb", "4a", 0, 0, 0], ["Ti", "4a", 0, 0, 0.4947], ["O", "8b", 0, 0.3021, 0.5214], ["O", "8b", 0, 0.3105, 0.9758]], "relaxed_in": "r²SCAN", "starting_structure": "a calculated one from the Alexandria database"}, "values": {"band_gap_eV": 2.52, "gap_type": "direct", "valence_top_at": "Γ", "conduction_bottom_at": "Γ", "least_direct_gap_eV": 2.52, "band_gap_with_spin_orbit_eV": 2.55, "least_direct_gap_with_spin_orbit_eV": 2.55}, "ground_state": {"method": "r²SCAN", "program": "dft", "energy_above_hull_meV_per_atom": 75, "band_gap_eV": 1.52, "band_gap_with_spin_orbit_eV": 1.54, "magnetic_order": "none"}, "run_times": {"this_property": ["HSE06 single point with band energies (12 atoms, 4×4×4 k-mesh, bands at 1 k-point): 23 s on 16 vCPUs (AMD EPYC).", "HSE06 single point (12 atoms, 3×3×3 k-mesh): 7 s on 16 vCPUs (AMD EPYC).", "HSE06+SOC single point (12 atoms, 3×3×3 k-mesh): 40 s on 16 vCPUs (AMD EPYC).", "Together these used 19 vCPU-minutes."]}}